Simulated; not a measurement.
{"formula": "Sc2ZnIn", "space_group": "Fm-3m", "property": "optical response and colour of a metal", "method": {"name": "r²SCAN", "program": "dft", "known_error": "In our tests on 21 metals, its reflectance near 633 nm missed the measured one by 4 percentage points in the median, but by 19 to 28 in copper, TiN and AuAl₂, and in an earlier test by 38 in VN."}, "notes": ["The spectrum is that of independent particles, without local fields or spin–orbit coupling. The free electrons' damping isn't calculated, but taken as 0.1 eV. The transitions between bands are smeared by 0.1 eV, and their lifetimes, which would smooth peaks and dips, are left out.", "A reflectance is a flat surface's at normal incidence, and the colour is that of its mirror reflection in daylight. They and ε are means over polarisations. The film is free-standing and has that mean ε, and the sunlight is AM1.5G. The sphere is far smaller than the wavelength, and a value for a range is a mean over photon energy.", "These are the figures of the magnetic order that is given, and can change much with that order. The plasma energy and colour can be far off if the moments are false.", "The lowest plasmon is taken as the first energy at which ε₁ rises through zero with an ε₂ under 2, or under 5 if that zero is sharp. The strongest peak of energy loss can lie far higher. Over 8 eV ε₁ often grazes zero, so the plasmon can be many eV wide, and another zero could have counted. Its energy hasn't been tested against measurement."], "caution": "The crystal's structure or ground state is in some doubt; see the notes after the results.", "structure": {"cell": {"a": 6.894}, "sites": [["Sc", "8c", 0.25, 0.25, 0.25], ["Zn", "4a", 0, 0, 0], ["In", "4b", 0.5, 0.5, 0.5]], "relaxed_in": "r²SCAN", "starting_structure": "a calculated one from the Materials Project"}, "values": {"unscreened_plasma_energy_of_free_electrons_eV": 3.22, "lowest_plasmon_eV": 12.86, "interband_onset_eV": null, "reflectance_percent": {"450 nm": 48, "550 nm": 53, "633 nm": 55, "650 nm": 56}, "permittivity_at_633_nm": {"ε1": 0.12, "ε2": 22}, "interband_ε2": {"0.5 eV": 26, "0.75 eV": 10, "1 eV": 17, "1.25 eV": 34, "1.5 eV": 28, "2 eV": 21, "3 eV": 12, "5 eV": 8.5}, "colour_CIELAB": {"L*": 78, "a*": 0, "b*": 5, "C*": 5}, "sunlight_absorbed_by_an_opaque_piece_percent": 47, "daylight_through_a_10_nm_film_percent": 24, "absorption_of_a_small_sphere_in_water_um2_per_um3": {"400 to 700 nm": 16, "700 to 1350 nm": 3.9}, "mean_interband_ε2_from_800_to_2500_nm": 22}, "ground_state": {"method": "r²SCAN", "program": "dft", "energy_above_hull_meV_per_atom": 23, "magnetic_order": "ferromagnetic", "kind_of_order_is_decided_in_this_method": false}, "notes_on_the_results": {"notes": ["The mean ε₁ first rises through zero at 0.67 eV, but with an ε₂ of 16 that is too damped to count as a plasmon. The lowest zero that is sharp, or has little loss, is the plasmon at 12.86 eV.", "Up to 8 eV, the mean ε₂ of the transitions between bands has local peaks of 26 at 0.5 eV, 33 at 1.3 eV, 12 at 5.3 eV and 4.2 at 7.4 eV. It is already over 1 at 0.3 eV, the lowest energy that is looked at, so no onset is given. A clear window, in which it stays under 1 just above the plasmon, is looked for only where the plasmon lies under 5 eV.", "Between 0.5 and 5 eV, a small sphere of it in water absorbs with its most prominent peak at 4.68 eV, where its cross-section for each volume is 55 μm² per μm³ and ε is −0.31 + 7.7i. The sphere's plasmon needs ε₁ near −3.5 and a small ε₂.", "The remaining notes are on the crystal's structure and ground state.", "Another structure of this formula, one from Alexandria in space group P4/mmm, lies 19 meV per atom below the crystal.", "The magnetic order is undecided, since the lowest states are too close to rank with confidence. DFT often gives a metal weak moments that the real one lacks, so this one's may not be real."]}, "run_times": {"this_property": ["r²SCAN single point with independent-particle optics (4 atoms, 14×14×14 k-mesh, 60 bands, k·p interpolation between the k-points, spin-polarised): 96 s on 4 vCPUs (Intel Xeon)."]}}